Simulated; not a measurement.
{"formula": "Sr3AlSbO7", "space_group": "I4mm", "property": "electric field gradients and quadrupole couplings", "method": {"name": "r²SCAN", "program": "dft", "known_error": "In our tests on 74 crystals, 83 quadrupole couplings of various elements lay typically 10% from the measured ones, and within 25% four times in five, though small ones can be far off."}, "notes": ["The gradients are for atoms at rest. Vzz is the tensor's principal value of largest size. A coupling is the size of eQVzz/h, for the isotope's tabulated quadrupole moment Q (Stone, IAEA, INDC(NDS)-0833, 2021). A site's number counts its element's sites in the structure's order.", "Spin–orbit coupling is left out, which can move the gradients at and beside Sb. In our tests it moved some heavy elements' by next to nothing, and Bi's in Bi₂Se₃ by over half.", "The remaining notes are on the crystal's structure and ground state.", "The gap in r²SCAN is typically 20 to 30% too narrow, by our tests."], "values": {"sites": {"Sr1": {"Vzz_1e21_V_per_m2": 0.79, "asymmetry": 0.0, "isotope": "87Sr", "quadrupole_coupling_size_MHz": 5.85, "highest_NQR_line_MHz": 0.974}, "Sr2": {"Vzz_1e21_V_per_m2": 3.99, "asymmetry": 0.0, "isotope": "87Sr", "quadrupole_coupling_size_MHz": 29.4, "highest_NQR_line_MHz": 4.91}, "Sr3": {"Vzz_1e21_V_per_m2": -7.44, "asymmetry": 0.0, "isotope": "87Sr", "quadrupole_coupling_size_MHz": 54.8, "highest_NQR_line_MHz": 9.14}, "Al": {"Vzz_1e21_V_per_m2": 1.07, "asymmetry": 0.0, "isotope": "27Al", "quadrupole_coupling_size_MHz": 3.79, "highest_NQR_line_MHz": 1.14}, "Sb": {"Vzz_1e21_V_per_m2": -14.3, "asymmetry": 0.0, "Vzz_axis": "along c (towards a neighbouring O)", "isotope": "121Sb", "quadrupole_coupling_size_MHz": 188, "highest_NQR_line_MHz": 56.3}, "O1": {"Vzz_1e21_V_per_m2": 0.46, "asymmetry": 0.0, "isotope": "17O", "quadrupole_coupling_size_MHz": 0.284, "highest_NQR_line_MHz": 0.085}, "O2": {"Vzz_1e21_V_per_m2": 10.9, "asymmetry": 0.0, "isotope": "17O", "quadrupole_coupling_size_MHz": 6.77, "highest_NQR_line_MHz": 2.03}, "O3": {"Vzz_1e21_V_per_m2": 8.43, "asymmetry": 0.0, "isotope": "17O", "quadrupole_coupling_size_MHz": 5.22, "highest_NQR_line_MHz": 1.57}, "O4": {"Vzz_1e21_V_per_m2": 5.4, "asymmetry": 0.2, "isotope": "17O", "quadrupole_coupling_size_MHz": 3.35, "highest_NQR_line_MHz": 0.996}, "O5": {"Vzz_1e21_V_per_m2": 11.5, "asymmetry": 0.04, "isotope": "17O", "quadrupole_coupling_size_MHz": 7.14, "highest_NQR_line_MHz": 2.14}}}, "structure": {"cell": {"a": 3.881, "c": 20.922}, "sites": [["Sr", "2a", 0, 0, 0], ["Sr", "2a", 0, 0, 0.1633], ["Sr", "2a", 0, 0, 0.3734], ["Al", "2a", 0, 0, 0.5749], ["Sb", "2a", 0, 0, 0.7774], ["O", "2a", 0, 0, 0.4859], ["O", "2a", 0, 0, 0.6859], ["O", "2a", 0, 0, 0.8732], ["O", "4b", 0, 0.5, 0.0837], ["O", "4b", 0, 0.5, 0.2829]], "relaxed_in": "r²SCAN", "starting_structure": "a calculated one, made by putting other elements into a structure from the Materials Project or the Crystallography Open Database and relaxing it with the learned potential PET-OMat"}, "ground_state": {"method": "r²SCAN", "program": "dft", "energy_above_hull_meV_per_atom": 50, "magnetic_order": "none"}, "notes_on_the_results": {"notes": ["By Löwdin's projections, Sb's p orbital along the axis of Vzz holds 0.61 electrons, and the two across it 0.58 each on average. These counts move charge from anions to cations, so they compare only between sites with like neighbours, and to about 0.03 electron. In our tests an imbalance of under 0.2 electron followed the gradient poorly."]}, "run_times": {"this_property": ["r²SCAN single point with electric field gradients (12 atoms, 256 k-points): 15 s on 4 vCPUs (AMD EPYC).", "r²SCAN single point (12 atoms, 256 k-points): 17 s on 4 vCPUs (AMD EPYC).", "Together these used 2.1 vCPU-minutes."]}}